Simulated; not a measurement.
{"formula": "Cs2HfF6", "space_group": "P-3m1", "property": "the optical frequencies, with the atoms that move in each", "method": {"name": "lattice dynamics at Γ, starting from the crystal as relaxed in optB88-vdW", "program": "VASP 6.6.1", "run_in": "optB88-vdW", "as_run": ["VASP calculated the vibrations at Γ from displacements in optB88-vdW, for the relaxed crystal."], "in_general": "The harmonic frequencies at the zone centre of the primitive cell are calculated in the ground state's own method and magnetic order, for a metal or an insulator. They leave out the longitudinal shift, anharmonicity and the rest of the zone, so they can't show that a crystal is stable. Against 15 or more crystals' measurements, r²SCAN's and HSE06's highest frequency was typically 2 or 3% off, more if soft. Our DFT code gives the force constants, or VASP the forces on displaced atoms, from which our own scripts take them. The scripts impose the crystal's symmetry and the acoustic sum rule, and find the modes."}, "notes": ["VASP calculated the vibrations at Γ from displacements in optB88-vdW, for the relaxed crystal."], "structure": {"cell": {"a": 6.375, "c": 4.959}, "sites": [["Cs", "2d", "1/3", "2/3", 0.3004], ["Hf", "1a", 0, 0, 0], ["F", "6i", 0.1525, 0.8475, 0.7756]], "relaxed_in": "optB88-vdW", "starting_structure": "a measured one from the Crystallography Open Database"}, "values": {"lowest_optical_vibration_at_Γ_in_cm⁻¹": 61, "highest_vibration_at_Γ_without_the_longitudinal_shift_in_cm⁻¹": 575}, "notes_on_the_results": {"notes": ["Optical vibrations at Γ in cm⁻¹, each with the element that has the largest share of its kinetic energy: 61 (100% Cs), 69 (×2, 67% Cs), 71 (52% Cs), 75 (100% F), 82 (×2, 67% F), 83 (×2, 52% Cs), 142 (×2, 100% F), 158 (100% F), 162 (76% F), 197 (×2, 73% F), 232 (×2, 100% F), 244 (100% F), 462 (86% F), 468 (×2, 84% F), 471 (×2, 100% F), 575 (100% F). In a polar crystal these are the transverse frequencies.", "Each element's frequency in cm⁻¹, if one of its atoms moved in every primitive cell, all in step, with the other atoms held, as a root mean square over sites and directions: Cs 64, Hf 209 and F 304. The root mean square of all the frequencies at Γ, with the three acoustic ones as zero, is 259 cm⁻¹."]}, "run_times": {"this_calculation": ["VASP, optB88-vdW forces in one displaced cell for Γ phonons, 7 runs (9 atoms, 60 k-points): 79 s to 4.2 min each on 16 vCPUs, summing to 17 min."]}}